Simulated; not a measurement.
{"formula": "Pd7As", "space_group": "Fm-3m", "property": "plasma frequency and Fermi velocity", "method": {"name": "r²SCAN", "program": "The DFT code and BoltzTraP2 26.3.1", "known_error": "In our tests on 28 metals, its plasma frequencies missed the measured ones by 13% in the median and were mostly too high, most of all in the magnets Fe and FeSn, at 1.7 and 2.6 times the measured."}, "notes": ["BoltzTraP2 interpolated the bands from 969 irreducible k-points. The sums over the Fermi surface are at 300 K, without spin–orbit coupling. The plasma frequency is Drude's, unscreened. All electrons are taken to have one mean free path λ, which isn't calculated. Correlations that make electrons heavier are left out.", "These are the figures of the magnetic order that is given, and can change much with that order."], "caution": "The crystal's structure or ground state is in some doubt; see the notes after the results.", "structure": {"cell": {"a": 7.824}, "sites": [["Pd", "4a", 0, 0, 0], ["Pd", "24d", 0, 0.25, 0.25], ["As", "4b", 0.5, 0.5, 0.5]], "relaxed_in": "r²SCAN", "starting_structure": "a calculated one from the Alexandria database"}, "values": {"plasma_frequency_eV": 3.3, "rms_fermi_velocity_1e5_m_per_s": 2.2, "resistivity_times_mean_free_path_1e-16_ohm_m2": 11.2, "spin_polarisation_of_current_percent": -24}, "ground_state": {"method": "r²SCAN", "program": "dft", "energy_above_hull_meV_per_atom": 90, "magnetic_order": "ferromagnetic", "kind_of_order_is_decided_in_this_method": false}, "notes_on_the_results": {"notes": ["The mean plasma frequency is 2.04 eV for the majority spin and 2.60 eV for the minority spin, which add in squares. In these sums the two spins have 0.43 and 0.86 states per eV and atom, with root-mean-square velocities of 2.36 and 2.12 × 10⁵ m/s. With one relaxation time, the current's spin polarisation is 24%, in favour of the minority spin.", "The remaining notes are on the crystal's structure and ground state.", "The magnetic order is undecided, since the lowest states are too close to rank with confidence. DFT often gives a metal weak moments that the real one lacks, so this one's may not be real."]}, "run_times": {"this_property": ["r²SCAN single point with band energies, 2 runs (8 atoms, 9×9×9 k-mesh, spin-polarised): 17 s (bands at 35 k-points) and 21 s (bands at 72 k-points) on 4 vCPUs (AMD EPYC).", "r²SCAN single point with band energies, 8 runs (8 atoms, 9×9×9 k-mesh, spin-polarised): from 12 s (bands at 413 k-points) to 27 s (bands at 320 k-points) on 16 vCPUs (AMD EPYC), summing to 2.5 min.", "BoltzTraP2, band interpolation and Boltzmann transport, 5 runs (8 atoms, 26 bands): from 10 s (35 irreducible k-points) to 30 s (969 irreducible k-points) on 4 vCPUs (Intel Xeon), summing to 74 s.", "Together these used 47 vCPU-minutes."]}}